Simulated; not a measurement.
{"formula": "ScPd2Sb", "space_group": "Fm-3m", "property": "relaxed structure and formation energy", "method": {"name": "r²SCAN", "program": "dft", "known_error": "On compounds other than oxides and halides in our tests, it missed measured formation enthalpies by 0.06 eV per atom and volumes by 1.6% on average. Its competing phases and elements may have used any of our builds. Put on one zero, their energies agreed within 0.13 meV per atom in nine of ten, but about one magnetic run in fifty ended in another state."}, "notes": ["A learned potential took the relaxation's first steps, and DFT finished it. No distortion of lower symmetry was looked for, except any that an order of spins or orbitals brings, so the crystal may be unstable against one.", "The values with spin–orbit coupling rest on a further run, with no atom moved. All the others leave it out.", "The hull is built from a list of measured and predicted phases of these elements, in the same method. Most of those were relaxed by a learned potential and then loosely by DFT, which in a few left the potential's cell as it was.", "In our tests the cohesive energies of 22 transition metals missed by 0.4 eV per atom on average, and a compound carries its elements' errors in proportion.", "The states at the Fermi level are averaged over about 0.1 eV.", "The formation energy is relative to hcp Sc (ferromagnetic in r²SCAN, unlike the real metal; the moments lower that metal by about 40 meV per Sc atom), fcc Pd (ferromagnetic in r²SCAN, unlike the real metal; the moments lower that metal by about 10 meV per Pd atom) and rhombohedral Sb.", "Our list of phases has no other structure of this formula, so none was compared."], "structure": {"cell": {"a": 6.567}, "sites": [["Sc", "4a", 0, 0, 0], ["Pd", "8c", 0.25, 0.25, 0.25], ["Sb", "4b", 0.5, 0.5, 0.5]], "relaxed_in": "r²SCAN", "before_relaxation": {"source": "a calculated one from the Alexandria database", "space_group": "Fm-3m", "cell": {"a": 6.61}, "sites": [["Sc", "4a", 0, 0, 0], ["Pd", "8c", 0.25, 0.25, 0.25], ["Sb", "4b", 0.5, 0.5, 0.5]]}}, "values": {"formation_energy_eV_per_atom": -0.848, "energy_above_hull_meV_per_atom": 105, "cohesive_energy_eV_per_atom": 4.54, "band_gap_eV": 0.0, "states_at_fermi_level_per_eV_per_atom": 0.32, "unenhanced_sommerfeld_coefficient_mJ_per_K2_per_mol_of_atoms": 0.76, "density_g_per_cm3": 8.9, "volume_Å3_per_atom": 17.7, "magnetic_order": "none", "formation_energy_with_spin_orbit_eV_per_atom": -0.841, "band_gap_with_spin_orbit_eV": 0.0, "states_at_fermi_level_with_spin_orbit_per_eV_per_atom": 0.33, "dimensions_of_bonding": 3, "is_polar": false, "nearest_neighbours_Å": {"Pd–Sb": 2.84, "Sc–Pd": 2.84}, "neighbours": {"Sc": "8 Pd at 2.84 Å and 6 Sb at 3.28 Å", "Pd": "4 Sc at 2.84 Å, 4 Sb at 2.84 Å and 6 Pd at 3.28 Å", "Sb": "8 Pd at 2.84 Å and 6 Sc at 3.28 Å"}, "lowest_mixture_of_other_formulas": [{"formula": "ScPdSb", "space_group": "F-43m", "share_of_atoms": 0.562, "formation_energy_eV_per_atom": -1.141, "structure_is_from": "the Materials Project"}, {"formula": "ScPd5Sb", "space_group": "P4/mmm", "share_of_atoms": 0.438, "formation_energy_eV_per_atom": -0.713, "structure_is_from": "OQMD"}], "energy_above_that_mixture_meV_per_atom": 105}, "notes_on_the_results": {"notes": ["The relaxed crystal is itself among the listed phases, one built by analogy.", "No lower state came from starting with parallel spins."]}, "run_times": {"relaxation_and_ground_state": ["The learned potential PET-MAD, first guess at the structure, which DFT may not use (4 atoms): 13 s on 4 vCPUs (AMD EPYC).", "r²SCAN single point, 4 runs (4 atoms): from 5 s (432 k-points, light settings) to 7 s (432 k-points, spin-polarised, light settings) on 4 vCPUs (Intel Xeon), summing to 25 s.", "r²SCAN relaxation, 2 runs (4 atoms): 7 s (8×8×8 k-mesh, 5 steps) and 11 s (14×14×14 k-mesh, 2 steps) on 4 vCPUs (Intel Xeon).", "r²SCAN single point with band energies (4 atoms, 9×9×9 k-mesh, bands at 108 k-points): 8 s on 4 vCPUs (Intel Xeon).", "r²SCAN single point with density of states (4 atoms, 2,000 k-points): 10 s on 4 vCPUs (Intel Xeon).", "r²SCAN+SOC single point with density of states (4 atoms, 2,000 k-points): 9 s on 16 vCPUs (Intel Xeon).", "Together these used 7.3 vCPU-minutes."]}}